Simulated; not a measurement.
{"formula": "SrCuTaS4", "space_group": "P2_1/m", "property": "Seebeck coefficient against doping and temperature", "of": {"carriers": "holes"}, "method": {"name": "Boltzmann equation at a constant relaxation time, on HSE06's bands with spin–orbit coupling, as our own script fitted them to its levels and r²SCAN's", "program": "The DFT code and BoltzTraP2 26.3.1", "known_error": "In our only tests with gaps over 1 eV in r²SCAN, on three oxides and TiCoSb, whose gaps reach 2.2 eV, it fell short of all 14 measured coefficients, typically by a third."}, "notes": ["BoltzTraP2 interpolated the bands from 252 k-points that symmetry leaves distinct, and misses further points near the edges by about 1 meV.", "Each mass is that of one parabolic band with as many holes and the same conductivity or Seebeck coefficient.", "The values without an axis are for grains of all orientations side by side. In so low a symmetry the axes are the conductivity's principal ones, which are found anew at each doping and temperature.", "While one sign of carrier conducts, the coefficient depends on how the relaxation time changes with energy, and not on its length. The second set of values has scattering in proportion to the density of states, which in doped crystals missed measurements by more, nearly always falling short, and sometimes had the wrong sign.", "Doping only moves the Fermi level in the static crystal's bands, which is crude at 10²¹ per cm³. Phonon drag and polarons are left out, and whether the crystal can be so doped or so heated isn't calculated.", "The remaining notes are on the crystal's structure and ground state.", "r²SCAN+rVV10 puts Cu's and Ag's filled d levels too high, so such a compound's gap is typically 0.6 to 1.1 eV too narrow, and can close."], "caution": "Some of these results are doubtful; see the notes after them.", "values": {"net_doping_per_cm3": [1e+18, 1e+19, 1e+20, 1e+21], "seebeck_coefficient_microvolt_per_K": {"300 K": [652, 454, 262, 110], "600 K": [757, 559, 363, 181], "900 K": [808, 609, 412, 219]}, "seebeck_coefficient_with_scattering_by_density_of_states_microvolt_per_K": {"300 K": [592, 395, 203, 63], "600 K": [697, 499, 304, 135], "900 K": [758, 559, 362, 178]}, "seebeck_coefficient_by_axis_microvolt_per_K": {"best conducting": {"300 K": [655, 458, 267, 126], "600 K": [775, 577, 380, 196], "900 K": [822, 624, 426, 232]}, "second": {"300 K": [637, 439, 244, 76], "600 K": [717, 519, 322, 136], "900 K": [764, 566, 368, 177]}, "third": {"300 K": [671, 472, 270, 91], "600 K": [736, 538, 340, 157], "900 K": [782, 584, 386, 196]}}, "conductivity_over_relaxation_time_1e18_per_ohm_m_s": {"300 K": [0.011, 0.11, 1.1, 9.4], "600 K": [0.0097, 0.097, 0.96, 9.0], "900 K": [0.0089, 0.089, 0.88, 8.5]}, "conductivity_over_relaxation_time_by_axis_1e18_per_ohm_m_s": {"best conducting": {"300 K": [0.02, 0.2, 2.0, 18], "600 K": [0.019, 0.19, 1.9, 19], "900 K": [0.019, 0.19, 1.9, 19]}, "second": {"300 K": [0.0093, 0.093, 0.9, 6.4], "600 K": [0.0063, 0.063, 0.62, 5.0], "900 K": [0.0047, 0.047, 0.47, 4.0]}, "third": {"300 K": [0.0043, 0.043, 0.43, 3.3], "600 K": [0.0035, 0.035, 0.35, 2.9], "900 K": [0.0029, 0.029, 0.28, 2.6]}}, "fermi_level_below_the_valence_band_top_eV": {"300 K": [-0.14, -0.08, -0.01, 0.08], "600 K": [-0.33, -0.21, -0.09, 0.06], "900 K": [-0.54, -0.37, -0.18, 0.01]}, "conductivity_mass_in_electron_masses": {"300 K": [2.5, 2.5, 2.6, 3.0], "600 K": [2.9, 2.9, 2.9, 3.1], "900 K": [3.2, 3.2, 3.2, 3.3]}, "seebeck_mass_in_electron_masses": {"300 K": [3.4, 3.4, 3.5, 4.1], "600 K": [3.9, 3.9, 3.9, 4.1], "900 K": [3.8, 3.8, 3.8, 3.8]}, "highest_power_factor_over_relaxation_time_1e10_W_per_m_K2_s": {"300 K": 11, "600 K": 30, "900 K": 41}, "doping_at_that_power_factor_per_cm3": {"300 K": 1e+21, "600 K": 1e+21, "900 K": 1e+21}, "seebeck_coefficient_at_that_power_factor_microvolt_per_K": {"300 K": 110, "600 K": 181, "900 K": 219}, "gap_of_these_bands_eV": 2.91}, "structure": {"cell": {"a": 5.682, "b": 7.841, "c": 7.777, "beta": 100.26}, "sites": [["Sr", "2e", 0.1874, 0.25, 0.1058], ["Cu", "2e", 0.3026, 0.25, 0.6957], ["Ta", "2e", 0.7929, 0.25, 0.6958], ["S", "2e", 0.495, 0.25, 0.4595], ["S", "2e", 0.6158, 0.25, 0.937], ["S", "4f", 0.0515, 0.024, 0.7311]], "relaxed_in": "r²SCAN+rVV10", "starting_structure": "a calculated one from the Alexandria database"}, "ground_state": {"method": "r²SCAN+rVV10", "program": "dft", "energy_above_hull_meV_per_atom": 105, "magnetic_order": "none"}, "notes_on_the_results": {"notes": ["The bands are r²SCAN's, corrected by a fit to HSE06's own levels at 36 k-points. Near the edges the fit misses a point that is left out of it by about 7 meV, on average.", "The bands have a gap of 2.91 eV, against a gap of 2.13 eV in r²SCAN with spin–orbit coupling.", "Within 0.3 eV of their top, the valence bands have maxima at the zone-boundary point k = (0.5, 0, 0) (one valley), at the zone-boundary point k = (0.5, 0, 0) (one valley, 0.12 eV lower), at the zone-boundary point k = (0.5, 0.5, −0.5) (one valley, 0.12 eV lower), at a point near k = (0.5, 0, −0.21) (2 valleys, 0.17 eV lower) and further off at other points. Here k is in the reciprocal axes of the conventional cell. Valleys with a barrier of under 15 meV between them count as one.", "The highest power factor is sought among the dopings of 10¹⁷ to 10²¹ per cm³ that give the coefficient the carriers' own sign, and leave the Fermi level within 0.5 eV of the gap. At 300, 600 and 900 K it is still rising at one of those limits."]}, "run_times": {"this_property": ["r²SCAN single point (14 atoms, 36 k-points): 8 s on 4 vCPUs (AMD EPYC).", "r²SCAN single point (14 atoms, 120 k-points): 8 s on 16 vCPUs (AMD EPYC).", "r²SCAN single point with band energies, 2 runs (14 atoms, 36 k-points): 13 s (bands at 75 k-points) and 17 s (bands at 49 k-points) on 16 vCPUs (AMD EPYC).", "r²SCAN single point with band energies (14 atoms, 36 k-points, bands at 15 k-points): 11 s on 4 vCPUs (AMD EPYC).", "r²SCAN+SOC single point with band energies, 6 runs (14 atoms, 36 k-points): from 24 s (bands at 6 k-points) to 94 s (bands at 78 k-points) on 16 vCPUs, summing to 4.2 min.", "Gaussian-process model of a hybrid's correction to the bands, 3 runs: 2 s each on 4 vCPUs (Intel Xeon), summing to 6 s.", "HSE06+SOC single point with band energies, 2 runs (14 atoms, 12 k-points, light settings): 3.0 min (bands at 12 k-points) and 4.4 min (bands at 18 k-points) on 16 vCPUs (Intel Xeon).", "BoltzTraP2, band interpolation and Boltzmann transport (14 atoms, 16 bands, 252 irreducible k-points): 5 s on 4 vCPUs (Intel Xeon).", "BoltzTraP2, band interpolation and search for valleys (14 atoms, 16 bands, 252 irreducible k-points): 2 s on 4 vCPUs (Intel Xeon).", "Together these used 3.3 vCPU-hours."]}}